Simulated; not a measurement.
{"formula": "Gd6BiO12", "space_group": "R-3", "property": "electric field gradients and quadrupole couplings", "method": {"name": "r²SCAN", "program": "dft", "known_error": "In our tests on 74 crystals, none a known magnet or with a U, 83 quadrupole couplings lay typically 10% from the measured ones, but small ones can be far off, and in four salts with nearly degenerate d orbitals Fe's Mössbauer splittings were mostly 1.6 to 3 times too large."}, "notes": ["The gradients are for atoms at rest. Vzz is the tensor's principal value of largest size. A coupling is the size of eQVzz/h, for the isotope's tabulated quadrupole moment Q (Stone, IAEA, INDC(NDS)-0833, 2021, and for Bi arXiv:2503.19488). A site's number counts its element's sites in the structure's order. The gradients are calculated with harder PAW data than usual, which can change the gradients at elements other than Bi by about a tenth.", "Spin–orbit coupling is left out, which can move the gradients at and beside Gd and Bi. In our tests it moved some heavy elements' by next to nothing, and Bi's in Bi₂Se₃ by over half.", "The gradient at Gd is less sure than the known error says: in our tests on three metals, Gd's was 0.4 to 1.6 times the measured one.", "The gradients are those of the magnetic state, whose order, uneven filling of the orbitals or slight distortion can give a site a gradient or an asymmetry that the structure's symmetry forbids. Where it makes a site's atoms differ, the largest is given. An NQR line leaves out the hyperfine field of that order, which would split it.", "The remaining notes are on the crystal's structure and ground state.", "Without a U, r²SCAN can turn an insulating oxide or halide with moments into a metal.", "r²SCAN can choose the wrong magnetic order in a metal."], "caution": "Some of these results are doubtful; see the notes after them.", "structure": {"cell": {"a": 10.024, "c": 9.479}, "sites": [["Gd", "18f", 0.0464, 0.2571, 0.649], ["Bi", "3a", 0, 0, 0], ["O", "18f", 0.0348, 0.2225, 0.3997], ["O", "18f", 0.0418, 0.2, 0.8891]], "relaxed_in": "r²SCAN", "starting_structure": "a guess, made by putting other elements into another crystal's structure, and relaxing or resizing it with learned potentials"}, "values": {"sites": {"Gd": {"Vzz_1e21_V_per_m2": -13.7, "asymmetry": 0.56, "isotope": "155Gd", "quadrupole_coupling_size_MHz": 421, "highest_NQR_line_MHz": 221}, "Bi": {"Vzz_1e21_V_per_m2": 18.7, "asymmetry": 0.0, "Vzz_axis": "along c", "isotope": "209Bi", "quadrupole_coupling_size_MHz": 191, "highest_NQR_line_MHz": 31.8}, "O1": {"Vzz_1e21_V_per_m2": 1.1, "asymmetry": 0.98, "isotope": "17O", "quadrupole_coupling_size_MHz": 0.678, "highest_NQR_line_MHz": 0.18}, "O2": {"Vzz_1e21_V_per_m2": 8.49, "asymmetry": 0.11, "isotope": "17O", "quadrupole_coupling_size_MHz": 5.25, "highest_NQR_line_MHz": 1.57}}}, "ground_state": {"method": "r²SCAN", "program": "dft", "energy_above_hull_meV_per_atom": 4, "magnetic_order": "ferromagnetic"}, "notes_on_the_results": {"notes": ["By Löwdin's projections, Bi's p orbital along the axis of Vzz holds 0.56 electrons, and the two across it 0.57 each on average. These counts move charge from anions to cations, so they compare only between sites with like neighbours, and to about 0.03 electron. So small an imbalance says little about the gradient.", "At Gd, O1 and O2, a coarser mesh of k-points may change the gradient by up to a quarter, or by 0.04 × 10²¹ V/m² where it is small.", "Where the asymmetry is near 1, Vzz's sign and axis say little.", "The remaining notes are on the crystal's structure and ground state.", "The ground state's Fermi level lies about 0.1 eV below a gap of about 2.1 eV, with 1 hole between them for every 19 atoms."]}, "run_times": {"this_property": ["r²SCAN single point with electric field gradients, 2 runs (19 atoms, spin-polarised, 800 eV cutoff): 59 s (325 k-points) and 5.9 min (800 k-points) on 16 vCPUs (AMD EPYC).", "r²SCAN single point (19 atoms, 432 k-points, spin-polarised): 43 s on 16 vCPUs (AMD EPYC).", "Together these used 2.0 vCPU-hours."]}}